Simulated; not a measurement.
{"formula": "CsIn(HPO4)2", "space_group": "P-1", "property": "large polarons", "method": {"name": "r²SCAN, by Fröhlich's model and Feynman's solution of it, from the band masses, the Born charges and the vibrations at Γ", "program": "dft", "known_error": "In our tests on six simple semiconductors and halides, the electrons' coupling lay within 20% of the value that follows from measurements in five (listed by Devreese, arXiv:cond-mat/0004497) and was half of it in CuCl (whose measured phonon we took from memory), and holes, edges of d or f bands and compounds of Pb, Bi or Po weren't tested."}, "notes": ["Spin–orbit coupling is left out. Where an edge is made of the levels of In, other than s levels, it can change that carrier's mass severalfold, and the other values change with the mass.", "Masses are in electron masses, at the polar phonons' energy from each band edge, and α is the Fröhlich coupling. The model leaves out short-range forces, which can trap a carrier whatever its α.", "Here k is in the reciprocal vectors of the cell that is given.", "The remaining notes are on the crystal's structure and ground state.", "The gap in r²SCAN is typically 20 to 30% too narrow, by our tests."], "structure": {"cell": {"a": 7.411, "b": 9.13, "c": 9.836, "alpha": 65.46, "beta": 70.35, "gamma": 69.65}, "sites": [["Cs", "1a", 0, 0, 0], ["Cs", "2i", 0.1313, 0.1674, 0.5301], ["In", "1h", 0.5, 0.5, 0.5], ["In", "2i", 0.2982, 0.2834, 0.0501], ["H", "2i", 0.1155, 0.7299, 0.7438], ["H", "2i", 0.2292, 0.5443, 0.2814], ["H", "2i", 0.4339, 0.958, 0.7728], ["P", "2i", 0.0453, 0.4479, 0.7752], ["P", "2i", 0.409, 0.8796, 0.2331], ["P", "2i", 0.4092, 0.6546, 0.7833], ["O", "2i", 0.0559, 0.3772, 0.2144], ["O", "2i", 0.0974, 0.3195, 0.9238], ["O", "2i", 0.1034, 0.6194, 0.2549], ["O", "2i", 0.223, 0.7843, 0.7192], ["O", "2i", 0.2183, 0.4593, 0.6373], ["O", "2i", 0.2453, 0.0418, 0.2113], ["O", "2i", 0.3361, 0.5271, 0.9306], ["O", "2i", 0.3466, 0.748, 0.3854], ["O", "2i", 0.4039, 0.0784, 0.7574], ["O", "2i", 0.4471, 0.419, 0.3399], ["O", "2i", 0.4616, 0.8209, 0.0978], ["O", "2i", 0.4923, 0.2367, 0.1946]], "relaxed_in": "r²SCAN", "starting_structure": "a calculated one from the Open Quantum Materials Database"}, "values": {"electron_frohlich_coupling": 3.66, "electron_polaron_binding_meV": 157, "electron_polaron_mass_m_e": 1.2, "hole_frohlich_coupling": 17.6, "hole_polaron_binding_meV": null, "hole_polaron_mass_m_e": null, "mean_longitudinal_polar_phonon_meV": 41}, "ground_state": {"method": "r²SCAN", "program": "dft", "energy_above_hull_meV_per_atom": 0, "magnetic_order": "none"}, "notes_on_the_results": {"notes": ["ε∞ is 2.62 and ε₀ is 7.22, and 1/ε∞ − 1/ε₀, as a mean over directions, is 0.242. The longitudinal polar modes that screen most lie between 7 and 149 meV. One mean stands for them only roughly.", "Electrons, at Γ: the conductivity mass is 0.52, and α uses ⟨√m⟩² = 0.51. Summed over the polar modes, α is 3.66, and with a mean phonon of 41 meV the length √(ħ/2mω) is 13.5 Å. The polaron is bound by 157 meV, and its mass is 1.2.", "Holes, at the zone-boundary point k = (0, 0, 0.5): the conductivity mass is 12, and α uses ⟨√m⟩² = 12. Summed over the polar modes, α is 17.65, and with a mean phonon of 41 meV the length √(ħ/2mω) is 2.8 Å. The polaron is bound by 1470 meV, and its mass is 30000. With the band's anisotropy, the coupling adds to the polaron's mass, to first order, as α = 23.80 would in a round band. By direction and band, the masses run from about 3.3 to 42 or more, so one mass stands for them only roughly. The polaron's binding and mass count as no value, since so strongly coupled a carrier may well trap itself and hop, which a large polaron's model doesn't describe. Many carriers would lie further from the edge than the band was followed, so the conductivity mass and the polaron's mass are rough. At Γ the valence bands are within 0.03 eV of this edge, so these carriers' values are rough.", "Each band within 0.12 eV of an edge is calculated out to 0.4 Å⁻¹ from it, and interpolated smoothly between the calculated directions. The conductivity mass is from the carriers' mean squared speed in those bands, by Boltzmann's weights. Their kT is set to two fifths of the phonons' energy, so that a parabolic band's current would be carried at that energy.", "For the coupling and the range of masses, a band is taken as a parabola in each direction, which understates α and the polaron's mass where it flattens further out. Where it doesn't reach the phonons' energy, the parabola is fitted where it comes nearest to that, and is rough. In the coupling, a split-off band counts by its Boltzmann factor at 300 K, or is left out if it's over 0.04 eV away and flat in some direction. A polaron's mass is the conductivity mass times the factor that Feynman's whole solution gives for the ellipsoid that best fits its band."]}, "run_times": {"this_property": ["r²SCAN DFPT Γ-point phonons, permittivity and Born charges with their ground state (42 atoms, 3×3×3 k-mesh, further k-points of its own for the field's response): 3.1 min on 16 vCPUs (Intel Xeon).", "r²SCAN single point with band energies, 2 runs (42 atoms, 3×3×3 k-mesh, bands at 189 k-points): 59 to 82 s each on 16 vCPUs (Intel Xeon).", "Together these used 87 vCPU-minutes."]}}